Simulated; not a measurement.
{"series": "Single impacts of Ar at 25 eV on Ge(100), along the normal, aimed at a point 0.1 Å from the middle of the widest gap between the top atoms", "what_changes": "the surface's ending or coverage, and with it the atoms at the aim", "about": "These values are gathered from the members' own records, and the series may have further members that aren't given here. A pair of members is compared in the methods that have both. The methods disagree on it if two put it in opposite orders, each by more than any stated margin, and it's otherwise too close to tell if one is within that margin. Signs are counted likewise. A percentage is null where the mean size is within the margin. Agreement between methods doesn't show that they're right.", "quantities": [{"quantity": "the share of its energy that the projectile takes away, in %", "methods_and_checks": ["Each value is from one trajectory of a neutral atom into a slab at rest, by Born–Oppenheimer dynamics in VASP in the functional that is named. It hasn't been checked against measurements. The periodic cells are small, which can change what leaves and the damage. Such cells were tested against much larger ones with Ar, on a learned potential. Where either cell lost an atom off its top, both lost as many in about 70%. The counts of broken bonds differed by 28% of their mean. Bonds are judged by distance."], "members": [{"member": "Ge(100)-(2×1), with one Cl on each dimer atom", "note": "In r²SCAN: The Ar is reflected, and keeps 2.91 eV (11.6% of its energy). Nothing else leaves within 632 fs. The impact reaches the slab's back, so the slab wasn't relaxed. Its own record lists a doubt.", "r²SCAN": 11.6}, {"member": "bare Ge(100), with buckled dimers (p(2×2))", "note": "In r²SCAN: The Ar is reflected, and keeps 3.22 eV (12.9% of its energy). Nothing else leaves within 367 fs. Its own record lists a doubt.", "r²SCAN": 12.9}]}, {"quantity": "the projectile's greatest depth beneath the top layer of Ge atoms, in Å", "methods_and_checks": ["Each value is from one trajectory of a neutral atom into a slab at rest, by Born–Oppenheimer dynamics in VASP in the functional that is named. It hasn't been checked against measurements. That layer's height is the one above which the slab at rest has about one such atom per 30 Å²."], "members": [{"member": "Ge(100)-(2×1), with one Cl on each dimer atom", "note": "Its highest Ge, which is bonded to 3 Ge and 1 Cl, lies 0.0 Å above that layer, and its highest atom of any kind 2.0 Å. Its own record lists a doubt.", "r²SCAN": 1.19}, {"member": "bare Ge(100), with buckled dimers (p(2×2))", "note": "Its highest Ge, which is bonded to 3 Ge, lies 0.8 Å above that layer, and its highest atom of any kind 0.8 Å. Its own record lists a doubt."}]}, {"quantity": "the greatest kinetic energy of any of the slab's atoms, in eV", "methods_and_checks": ["Each value is from one trajectory of a neutral atom into a slab at rest, by Born–Oppenheimer dynamics in VASP in the functional that is named. It hasn't been checked against measurements."], "members": [{"member": "Ge(100)-(2×1), with one Cl on each dimer atom", "note": "Its own record lists a doubt.", "r²SCAN": 12.48}, {"member": "bare Ge(100), with buckled dimers (p(2×2))", "note": "Its own record lists a doubt.", "r²SCAN": 12.53}]}, {"quantity": "the potential energy at the step with the greatest force on the projectile, in eV", "methods_and_checks": ["Single points in VASP on structures from one r²SCAN trajectory for each member, counted from the slab at rest and the projectile far away. All the methods share those structures, and what an impact leaves is partly chance, so their agreement doesn't make a jump between members a trend. No such energy has been checked against a measurement."], "members": [{"member": "Ge(100)-(2×1), with one Cl on each dimer atom", "note": "Its own record lists a doubt.", "r²SCAN": 17.97, "r²SCAN+rVV10": 17.74, "PBEsol": 16.95, "RPBE": 18.6}, {"member": "bare Ge(100), with buckled dimers (p(2×2))", "note": "Its own record lists a doubt.", "r²SCAN": 17.16, "r²SCAN+rVV10": 16.93, "PBEsol": 16.02, "RPBE": 17.68}], "agreement": {"margin": 0.2, "all methods": {"on_each_member's_sign": {"agree": 2, "disagree": 0}, "on_each_pair's_order": {"agree": 1, "disagree": 0}}, "r²SCAN+rVV10 against r²SCAN": {"on_each_member's_sign": {"agree": 2, "disagree": 0}, "on_each_pair's_order": {"agree": 1, "disagree": 0}, "mean_difference": -0.23, "mean_absolute_difference_as_percent_of_the_mean_size": 1.3, "mean_absolute_difference_in_changes_between_members_as_percent_of_their_mean_size": 0.0}, "PBEsol against r²SCAN": {"on_each_member's_sign": {"agree": 2, "disagree": 0}, "on_each_pair's_order": {"agree": 1, "disagree": 0}, "mean_difference": -1.08, "mean_absolute_difference_as_percent_of_the_mean_size": 6.1, "mean_absolute_difference_in_changes_between_members_as_percent_of_their_mean_size": 14.8}, "RPBE against r²SCAN": {"on_each_member's_sign": {"agree": 2, "disagree": 0}, "on_each_pair's_order": {"agree": 1, "disagree": 0}, "mean_difference": 0.575, "mean_absolute_difference_as_percent_of_the_mean_size": 3.3, "mean_absolute_difference_in_changes_between_members_as_percent_of_their_mean_size": 13.6}}}]}